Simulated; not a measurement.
{"formula": "KTl3Mo2O8", "space_group": "P-3m1", "property": "relaxed structure and formation energy", "method": {"name": "r²SCAN", "program": "our DFT code", "known_error": "On oxides and halides in our tests, it missed measured formation enthalpies by 0.07 eV per atom and volumes by 1% on average. Its competing phases and elements may have used any of our builds. Put on one zero, their energies agreed within 0.13 meV per atom in nine of ten, but about one magnetic run in fifty ended in another state."}, "notes": ["A learned potential took the relaxation's first steps, and DFT finished it. No distortion of lower symmetry was looked for, except any that an order of spins or orbitals brings, so the crystal may be unstable against one.", "The values with spin–orbit coupling rest on a further run, with no atom moved. All the others leave it out. In our tests on six compounds, our DFT code and VASP differed by 0.01 eV per atom on average in the coupling's effect on the formation energy.", "The hull is built from a list of measured and predicted phases of these elements, in the same method. Most of those were relaxed by a learned potential and then loosely by DFT, which in a few left the potential's cell as it was.", "In our tests the cohesive energies of 22 transition metals missed by 0.4 eV per atom on average, and a compound carries its elements' errors in proportion.", "Without spin–orbit coupling, which lowers free atoms of Tl, Pb, Bi and Po, the cohesive energy is too high.", "A label such as Tl1 counts that element's sites, in the structure's order.", "The formation energy is relative to bcc K, hcp Tl, bcc Mo and O₂ molecules.", "Our list of phases has no other structure of this formula, so none was compared.", "In a wide-gap oxide of Ti, V, Nb, Ta, Mo or W, the gap in r²SCAN is typically 0 to 15% below the measured edge of absorption, by our tests.", "With spin–orbit coupling a gap in r²SCAN is usually too narrow, so it needn't be nearer the real one than the gap without."], "values": {"formation_energy_eV_per_atom": -1.829, "energy_above_hull_meV_per_atom": 0, "cohesive_energy_eV_per_atom": 4.76, "band_gap_eV": 3.62, "gap_is_direct": false, "least_direct_gap_eV": 3.83, "density_g_per_cm3": 5.98, "volume_Å3_per_atom": 19.27, "magnetic_order": "none", "formation_energy_with_spin_orbit_eV_per_atom": -1.789, "band_gap_with_spin_orbit_eV": 3.4, "least_direct_gap_with_spin_orbit_eV": 3.63, "dimensions_of_bonding": 3, "is_polar": false, "nearest_neighbours_Å": {"Mo–O": 1.77, "Tl–O": 2.41, "K–O": 2.69}, "neighbours": {"K": "6 O at 2.69 Å [KO₆ octahedron, angles 76 to 104°]", "Tl1": "6 O at 2.90 Å", "Tl2": "1 O at 2.41 Å [6 more O at 3.13 Å]", "Mo": "4 O at 1.77 Å [MoO₄ tetrahedron]", "O1": "1 Mo at 1.77 Å and 1 Tl at 2.41 Å (Mo–O–Tl 180°)", "O2": "1 Mo at 1.77 Å, 1 K at 2.69 Å and 1 Tl at 2.90 Å"}, "shortest_distances_of_other_pairs_Å": {"Tl–Mo": 3.73, "K–Tl": 3.86}, "lowest_mixture_of_other_formulas": [{"formula": "Tl2MoO4", "space_group": "C2", "share_of_atoms": 0.75, "formation_energy_eV_per_atom": -1.676, "structure_is_from": "the Materials Project"}, {"formula": "K2MoO4", "space_group": "C2/m", "share_of_atoms": 0.25, "formation_energy_eV_per_atom": -2.282, "structure_is_from": "the Materials Project"}], "energy_above_that_mixture_meV_per_atom": -1}, "structure": {"cell": {"a": 6.189, "c": 8.133}, "sites": [["K", "1a", 0, 0, 0], ["Tl", "1b", 0, 0, 0.5], ["Tl", "2d", "1/3", "2/3", 0.1783], ["Mo", "2d", "1/3", "2/3", 0.6923], ["O", "2d", "1/3", "2/3", 0.4741], ["O", "6i", 0.1785, 0.8215, 0.7672]], "relaxed_in": "r²SCAN", "before_relaxation": {"source": "a calculated one from the Alexandria database", "space_group": "P-3m1", "cell": {"a": 6.376, "c": 8.23}, "sites": [["K", "1a", 0, 0, 0], ["Tl", "1b", 0, 0, 0.5], ["Tl", "2d", "1/3", "2/3", 0.1824], ["Mo", "2d", "1/3", "2/3", 0.6961], ["O", "2d", "1/3", "2/3", 0.4773], ["O", "6i", 0.18, 0.82, 0.7705]]}}, "notes_on_the_results": {"notes": ["Through its 6 O, Tl1 shares corners with 6 Mo. Through its 1 O, Tl2 shares a corner with 1 Mo. Through its 4 O, Mo shares corners with 4 Tl. That count leaves out K.", "No moments survive from a start with parallel spins.", "The band gap is indirect, from Γ to A. The least direct gap lies at Γ."]}, "run_times": {"relaxation_and_ground_state": ["The learned potential PET-MAD, first guess at the structure, which DFT may not use (14 atoms): 14 s on 4 vCPUs (Intel Xeon).", "Our DFT code, r²SCAN single point, 2 runs (14 atoms, 36 k-points): 9 s and 17 s (spin-polarised) on 4 vCPUs (Intel Xeon).", "Our DFT code, r²SCAN relaxation (14 atoms, 36 k-points, 7 steps): 16 s on 4 vCPUs (Intel Xeon).", "Our DFT code, r²SCAN relaxation (14 atoms, 144 k-points, 2 steps): 6 s on 16 vCPUs (Intel Xeon).", "Our DFT code, r²SCAN single point with band energies, 3 runs (14 atoms, 36 k-points): from 7 s (bands at 6 k-points) to 20 s (bands at 46 k-points) on 4 vCPUs (Intel Xeon), summing to 42 s.", "Our DFT code, r²SCAN+SOC single point with band energies, 2 runs (14 atoms, 36 k-points): 10 s (bands at 9 k-points) and 16 s (with a search for the band edges over many further k-points) on 16 vCPUs (Intel Xeon).", "Together these used 15 vCPU-minutes."]}}